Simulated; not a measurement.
{"formula": "GdCu3Fe4O12", "space_group": "Im-3", "property": "altermagnetism and spin splitting", "method": {"name": "r²SCAN+U (U = 3 eV on Cu and 2.5 eV on Fe)", "program": "dft", "known_error": "Its classing of a given order agreed with a second analysis for all 137 antiferromagnets in our tests, so it is as sure as the calculated order and structure."}, "notes": ["The remaining notes are on the crystal's structure and ground state.", "The measured crystal that matches it was made under high pressure, and may be only metastable at normal pressure.", "In our tests on oxides, the gap in r²SCAN with a U missed measured ones by 0.5 eV on average, and was about as often too wide as too narrow.", "r²SCAN+U can choose the wrong magnetic order, or give one to a crystal that really has none."], "structure": {"cell": {"a": 7.381}, "sites": [["Gd", "2a", 0, 0, 0], ["Cu", "6b", 0, 0.5, 0.5], ["Fe", "8c", 0.25, 0.25, 0.25], ["O", "24g", 0, 0.1659, 0.3088]], "relaxed_in": "r²SCAN+U (U = 3 eV on Cu and 2.5 eV on Fe)", "starting_structure": "a measured one from the Crystallography Open Database"}, "values": {"is_altermagnet": false, "largest_spin_moment_within_a_sphere_μB": 6.93}, "ground_state": {"method": "r²SCAN+U", "program": "dft", "energy_above_hull_meV_per_atom": 35, "magnetic_order": "antiferromagnetic"}, "notes_on_the_results": {"notes": ["In the calculated order, Fe spins are opposed in all of the Fe–Fe pairs at 3.69 Å and in none at 5.22 Å. In the calculated order, Gd spins are opposed in all of the Gd–Gd pairs at 6.39 Å and in none at 7.38 Å. The real crystal's pattern can be another.", "It isn't an altermagnet, since a translation takes one spin's atoms to the other's, which makes the two spins' bands the same at every k-point. None of the orders that were searched is one."]}}